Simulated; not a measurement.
{"material": "amorphous P₀.₆Ti₀.₄O₂.₃ on 4H-SiC", "family": "amorphous insulators on GaN and silicon carbide", "design": {"channel": "4H-SiC", "host": "P", "guest": "Ti", "share": 0.4, "nitrogen": 0}, "what": "one periodic stack of amorphous P₀.₆Ti₀.₄O₂.₃ and 4H-SiC(0001), with two interfaces", "formula": "Ti12C120H24O81P18Si120", "method": "Quenched from the melt with the learned potential PET-MAD, and partly relaxed in r²SCAN with the channel's inner planes held. The barriers use this stack's line-up, HSE06 edges for the channel, and dielectric-dependent PBE0 edges for the vibrating glass. The channel is two mirrored halves, whose backs are capped with hydrogen and face each other across a gap.", "check_against_measurements": {"summary": "Barriers for holes were compared with 18 photoemission values from three groups, mostly of simple oxides on GaN. A change of insulator within one group's values was 0.63 eV off, against 1.03 eV for predicting no change, but among the metal oxides alone it was hardly better than predicting no change. Barriers for electrons failed the same check (1.6 eV off, no better than no change), and oxynitrides, the interface's own dipole and the other properties are unchecked.", "properties": {"barrier for holes": {"bar": "missed, with an error in a change of 0.63 eV, where 0.5 was allowed and predicting no change gives 1.03", "least_change_taken_as_resolved": "0.65 eV"}}, "failed": {"barrier for electrons": "an error in a change of 1.63 eV, against a bar of 0.50 and 1.60 for predicting no change"}}, "caveats": ["The hybrid's gaps of these glasses can miss those of real films by about 2 eV either way. Silica's is 9.9 eV against a measured 8.9 (Afanas'ev and Stesmans, 2000), and MgO's barriers on GaN are 2.3 eV for holes and 0.1 for electrons, against a measured 1.2 and 2.8 (Supardan and colleagues, 2019)."], "caution": "Some of these results are doubtful; see the notes after them.", "quench_ps": 13.8, "barriers_ev": {"electrons": 1.209, "holes": 1.959}, "r2scan_gap_at_one_k_point_ev": 1.804, "largest_force_left_ev_angstrom": 0.283, "structure_from_learned_potential": {"lattice_angstrom": [[9.228, 5.328, 0.0], [-9.228, 5.328, 0.0], [0.0, 0.0, 47.541]], "sites_fractional": [["Si", 0.9996, 0.505, 0.5754], ["Si", 0.1649, 0.8381, 0.5775], ["Si", 0.0, 0.004, 0.5745], ["Si", 0.1734, 0.3392, 0.578], ["Si", 0.3317, 0.6701, 0.5766], ["Si", 0.3333, 0.1667, 0.5754], ["Si", 0.4967, 0.5028, 0.5768], ["Si", 0.6722, 0.8391, 0.5761], ["Si", 0.5002, 0.0036, 0.5787], ["Si", 0.6685, 0.3406, 0.5749], ["Si", 0.8371, 0.6707, 0.5766], ["Si", 0.8361, 0.1679, 0.5756], ["C", 0.1671, 0.672, 0.5633], ["C", 0.3344, 0.0001, 0.5635], ["C", 0.1673, 0.1702, 0.5631], ["C", 0.3333, 0.5052, 0.5629], ["C", 0.5024, 0.8371, 0.5648], ["C", 0.499, 0.3362, 0.5631], ["C", 0.6678, 0.6691, 0.5645], ["C", 0.8345, 0.0031, 0.5615], ["C", 0.668, 0.1696, 0.5644], ["C", 0.8346, 0.5047, 0.562], ["C", 0.0005, 0.8378, 0.5627], ["C", 0.0029, 0.3368, 0.5646], ["Si", 0.1669, 0.6679, 0.5236], ["Si", 0.3334, 0.9994, 0.5238], ["Si", 0.1667, 0.1674, 0.5234], ["Si", 0.333, 0.5009, 0.5236], ["Si", 0.5002, 0.8339, 0.5241], ["Si", 0.4996, 0.3339, 0.5234], ["Si", 0.6668, 0.667, 0.524], ["Si", 0.8335, 0.0003, 0.5226], ["Si", 0.6665, 0.1667, 0.5239], ["Si", 0.8336, 0.501, 0.523], ["Si", 0.0002, 0.834, 0.5233], ["Si", 0.0008, 0.3339, 0.524], ["C", 0.1667, 0.5, 0.5103], ["C", 0.3333, 0.8333, 0.5103], ["C", 0.1667, 1.0, 0.5103], ["C", 0.3333, 0.3333, 0.5103], ["C", 0.5, 0.6667, 0.5103], ["C", 0.5, 0.1667, 0.5103], ["C", 0.6667, 0.5, 0.5103], ["C", 0.8333, 0.8333, 0.5103], ["C", 0.6667, 1.0, 0.5103], ["C", 0.8333, 0.3333, 0.5103], ["C", 0.0, 0.6667, 0.5103], ["C", 0.0, 0.1667, 0.5103], ["Si", 0.1667, 0.5, 0.4705], ["Si", 0.3333, 0.8333, 0.4705], ["Si", 0.1667, 1.0, 0.4705], ["Si", 0.3333, 0.3333, 0.4705], ["Si", 0.5, 0.6667, 0.4705], ["Si", 0.5, 0.1667, 0.4705], ["Si", 0.6667, 0.5, 0.4705], ["Si", 0.8333, 0.8333, 0.4705], ["Si", 0.6667, 1.0, 0.4705], ["Si", 0.8333, 0.3333, 0.4705], ["Si", 0.0, 0.6667, 0.4705], ["Si", 0.0, 0.1667, 0.4705], ["C", 0.1667, 0.6667, 0.4572], ["C", 0.3333, 0.0, 0.4572], ["C", 0.1667, 0.1667, 0.4572], ["C", 0.3333, 0.5, 0.4572], ["C", 0.5, 0.8333, 0.4572], ["C", 0.5, 0.3333, 0.4572], ["C", 0.6667, 0.6667, 0.4572], ["C", 0.8333, 0.0, 0.4572], ["C", 0.6667, 0.1667, 0.4572], ["C", 0.8333, 0.5, 0.4572], ["C", 0.0, 0.8333, 0.4572], ["C", 0.0, 0.3333, 0.4572], ["Si", 0.1667, 0.6667, 0.4175], ["Si", 0.3333, 0.0, 0.4175], ["Si", 0.1667, 0.1667, 0.4175], ["Si", 0.3333, 0.5, 0.4175], ["Si", 0.5, 0.8333, 0.4175], ["Si", 0.5, 0.3333, 0.4175], ["Si", 0.6667, 0.6667, 0.4175], ["Si", 0.8333, 0.0, 0.4175], ["Si", 0.6667, 0.1667, 0.4175], ["Si", 0.8333, 0.5, 0.4175], ["Si", 0.0, 0.8333, 0.4175], ["Si", 0.0, 0.3333, 0.4175], ["C", 1.0, 0.5, 0.4044], ["C", 0.1667, 0.8333, 0.4044], ["C", 0.0, 0.0, 0.4044], ["C", 0.1667, 0.3333, 0.4044], ["C", 0.3333, 0.6667, 0.4044], ["C", 0.3333, 0.1667, 0.4044], ["C", 0.5, 0.5, 0.4044], ["C", 0.6667, 0.8333, 0.4044], ["C", 0.5, 1.0, 0.4044], ["C", 0.6667, 0.3333, 0.4044], ["C", 0.8333, 0.6667, 0.4044], ["C", 0.8333, 0.1667, 0.4044], ["Si", 1.0, 0.5, 0.3646], ["Si", 0.1667, 0.8333, 0.3646], ["Si", 0.0, 0.0, 0.3646], ["Si", 0.1667, 0.3333, 0.3646], ["Si", 0.3333, 0.6667, 0.3646], ["Si", 0.3333, 0.1667, 0.3646], ["Si", 0.5, 0.5, 0.3646], ["Si", 0.6667, 0.8333, 0.3646], ["Si", 0.5, 1.0, 0.3646], ["Si", 0.6667, 0.3333, 0.3646], ["Si", 0.8333, 0.6667, 0.3646], ["Si", 0.8333, 0.1667, 0.3646], ["C", 0.1667, 0.6667, 0.3513], ["C", 0.3333, 0.0, 0.3513], ["C", 0.1667, 0.1667, 0.3513], ["C", 0.3333, 0.5, 0.3513], ["C", 0.5, 0.8333, 0.3513], ["C", 0.5, 0.3333, 0.3513], ["C", 0.6667, 0.6667, 0.3513], ["C", 0.8333, 0.0, 0.3513], ["C", 0.6667, 0.1667, 0.3513], ["C", 0.8333, 0.5, 0.3513], ["C", 0.0, 0.8333, 0.3513], ["C", 0.0, 0.3333, 0.3513], ["H", 0.1667, 0.6667, 0.3288], ["H", 0.3333, 0.0, 0.3288], ["H", 0.1667, 0.1667, 0.3288], ["H", 0.3333, 0.5, 0.3288], ["H", 0.5, 0.8333, 0.3288], ["H", 0.5, 0.3333, 0.3288], ["H", 0.6667, 0.6667, 0.3288], ["H", 0.8333, 0.0, 0.3288], ["H", 0.6667, 0.1667, 0.3288], ["H", 0.8333, 0.5, 0.3288], ["H", 0.0, 0.8333, 0.3288], ["H", 0.0, 0.3333, 0.3288], ["Si", 0.0051, 0.4939, 0.9992], ["Si", 0.1589, 0.8301, 0.9994], ["Si", 0.9905, 0.9962, 0.9985], ["Si", 0.1617, 0.3304, 1.0], ["Si", 0.3332, 0.6687, 0.0029], ["Si", 0.3308, 0.1686, 0.0006], ["Si", 0.4961, 0.4941, 0.0008], ["Si", 0.6616, 0.8308, 0.0022], ["Si", 0.4972, 0.9951, 0.0011], ["Si", 0.6549, 0.3296, 0.0008], ["Si", 0.8374, 0.6655, 0.9986], ["Si", 0.8268, 0.1665, 0.9986], ["C", 0.1638, 0.6661, 0.0133], ["C", 0.3295, 0.9977, 0.0117], ["C", 0.1606, 0.1626, 0.0122], ["C", 0.3304, 0.4986, 0.0131], ["C", 0.4983, 0.8327, 0.0159], ["C", 0.4941, 0.3316, 0.0158], ["C", 0.6671, 0.6637, 0.0119], ["C", 0.8281, 0.0001, 0.0127], ["C", 0.6614, 0.1651, 0.0128], ["C", 0.833, 0.4955, 0.011], ["C", 0.9964, 0.8333, 0.0131], ["C", 0.9952, 0.3272, 0.0136], ["Si", 0.1657, 0.6666, 0.0531], ["Si", 0.3325, 0.9995, 0.0526], ["Si", 0.1652, 0.1657, 0.0526], ["Si", 0.3328, 0.4993, 0.0531], ["Si", 0.5, 0.8337, 0.0544], ["Si", 0.4989, 0.333, 0.0541], ["Si", 0.6673, 0.666, 0.0527], ["Si", 0.8329, 0.0007, 0.0528], ["Si", 0.666, 0.1664, 0.0529], ["Si", 0.8336, 0.4993, 0.0522], ["Si", 0.9993, 0.8336, 0.0528], ["Si", 0.9987, 0.3319, 0.053], ["C", 0.1667, 0.5, 0.0661], ["C", 0.3333, 0.8333, 0.0661], ["C", 0.1667, 1.0, 0.0661], ["C", 0.3333, 0.3333, 0.0661], ["C", 0.5, 0.6667, 0.0661], ["C", 0.5, 0.1667, 0.0661], ["C", 0.6667, 0.5, 0.0661], ["C", 0.8333, 0.8333, 0.0661], ["C", 0.6667, 1.0, 0.0661], ["C", 0.8333, 0.3333, 0.0661], ["C", 0.0, 0.6667, 0.0661], ["C", 0.0, 0.1667, 0.0661], ["Si", 0.1667, 0.5, 0.1059], ["Si", 0.3333, 0.8333, 0.1059], ["Si", 0.1667, 1.0, 0.1059], ["Si", 0.3333, 0.3333, 0.1059], ["Si", 0.5, 0.6667, 0.1059], ["Si", 0.5, 0.1667, 0.1059], ["Si", 0.6667, 0.5, 0.1059], ["Si", 0.8333, 0.8333, 0.1059], ["Si", 0.6667, 1.0, 0.1059], ["Si", 0.8333, 0.3333, 0.1059], ["Si", 0.0, 0.6667, 0.1059], ["Si", 0.0, 0.1667, 0.1059], ["C", 0.1667, 0.6667, 0.1192], ["C", 0.3333, 0.0, 0.1192], ["C", 0.1667, 0.1667, 0.1192], ["C", 0.3333, 0.5, 0.1192], ["C", 0.5, 0.8333, 0.1192], ["C", 0.5, 0.3333, 0.1192], ["C", 0.6667, 0.6667, 0.1192], ["C", 0.8333, 0.0, 0.1192], ["C", 0.6667, 0.1667, 0.1192], ["C", 0.8333, 0.5, 0.1192], ["C", 0.0, 0.8333, 0.1192], ["C", 0.0, 0.3333, 0.1192], ["Si", 0.1667, 0.6667, 0.1589], ["Si", 0.3333, 0.0, 0.1589], ["Si", 0.1667, 0.1667, 0.1589], ["Si", 0.3333, 0.5, 0.1589], ["Si", 0.5, 0.8333, 0.1589], ["Si", 0.5, 0.3333, 0.1589], ["Si", 0.6667, 0.6667, 0.1589], ["Si", 0.8333, 0.0, 0.1589], ["Si", 0.6667, 0.1667, 0.1589], ["Si", 0.8333, 0.5, 0.1589], ["Si", 0.0, 0.8333, 0.1589], ["Si", 0.0, 0.3333, 0.1589], ["C", 1.0, 0.5, 0.172], ["C", 0.1667, 0.8333, 0.172], ["C", 0.0, 0.0, 0.172], ["C", 0.1667, 0.3333, 0.172], ["C", 0.3333, 0.6667, 0.172], ["C", 0.3333, 0.1667, 0.172], ["C", 0.5, 0.5, 0.172], ["C", 0.6667, 0.8333, 0.172], ["C", 0.5, 1.0, 0.172], ["C", 0.6667, 0.3333, 0.172], ["C", 0.8333, 0.6667, 0.172], ["C", 0.8333, 0.1667, 0.172], ["Si", 1.0, 0.5, 0.2118], ["Si", 0.1667, 0.8333, 0.2118], ["Si", 0.0, 0.0, 0.2118], ["Si", 0.1667, 0.3333, 0.2118], ["Si", 0.3333, 0.6667, 0.2118], ["Si", 0.3333, 0.1667, 0.2118], ["Si", 0.5, 0.5, 0.2118], ["Si", 0.6667, 0.8333, 0.2118], ["Si", 0.5, 1.0, 0.2118], ["Si", 0.6667, 0.3333, 0.2118], ["Si", 0.8333, 0.6667, 0.2118], ["Si", 0.8333, 0.1667, 0.2118], ["C", 0.1667, 0.6667, 0.2251], ["C", 0.3333, 0.0, 0.2251], ["C", 0.1667, 0.1667, 0.2251], ["C", 0.3333, 0.5, 0.2251], ["C", 0.5, 0.8333, 0.2251], ["C", 0.5, 0.3333, 0.2251], ["C", 0.6667, 0.6667, 0.2251], ["C", 0.8333, 0.0, 0.2251], ["C", 0.6667, 0.1667, 0.2251], ["C", 0.8333, 0.5, 0.2251], ["C", 0.0, 0.8333, 0.2251], ["C", 0.0, 0.3333, 0.2251], ["H", 0.1667, 0.6667, 0.2476], ["H", 0.3333, 0.0, 0.2476], ["H", 0.1667, 0.1667, 0.2476], ["H", 0.3333, 0.5, 0.2476], ["H", 0.5, 0.8333, 0.2476], ["H", 0.5, 0.3333, 0.2476], ["H", 0.6667, 0.6667, 0.2476], ["H", 0.8333, 0.0, 0.2476], ["H", 0.6667, 0.1667, 0.2476], ["H", 0.8333, 0.5, 0.2476], ["H", 0.0, 0.8333, 0.2476], ["H", 0.0, 0.3333, 0.2476], ["O", 0.6058, 0.3146, 0.9681], ["O", 0.4848, 0.3291, 0.9216], ["O", 0.9883, 0.3075, 0.9271], ["P", 0.3347, 0.6055, 0.7928], ["Ti", 0.6512, 0.9042, 0.7974], ["Ti", 0.1865, 0.0347, 0.6367], ["O", 0.2357, 0.6593, 0.7802], ["O", 0.1573, 0.6561, 0.6517], ["P", 0.4954, 0.824, 0.9551], ["P", 0.4802, 0.6908, 0.7429], ["Ti", 0.9839, 0.6456, 0.6334], ["O", 0.9582, 0.6004, 0.7488], ["O", 0.9968, 0.8528, 0.9258], ["O", 0.825, 0.7274, 0.7649], ["O", 0.3184, 0.5424, 0.654], ["O", 0.6093, 0.3083, 0.7052], ["O", 0.0172, 0.6318, 0.9259], ["O", 0.3236, 0.6779, 0.611], ["O", 0.4964, 0.9508, 0.88], ["Ti", 0.1623, 0.9391, 0.6945], ["P", 0.8056, 0.1577, 0.7513], ["O", 0.0275, 0.9688, 0.7793], ["O", 0.0525, 0.881, 0.6634], ["P", 0.8203, 0.6036, 0.7444], ["P", 0.1709, 0.5143, 0.8429], ["P", 0.8424, 0.0069, 0.6245], ["O", 0.6798, 0.3643, 0.6085], ["O", 0.6305, 0.8236, 0.9678], ["O", 0.3998, 0.3502, 0.735], ["O", 0.7838, 0.3554, 0.9349], ["O", 0.0726, 0.115, 0.9191], ["O", 0.6052, 0.9756, 0.8249], ["Ti", 0.4607, 0.8381, 0.851], ["Ti", 0.152, 0.7495, 0.8071], ["P", 0.1524, 0.9741, 0.7582], ["O", 0.9958, 0.5208, 0.6095], ["O", 0.7885, 0.6266, 0.714], ["O", 0.4023, 0.4011, 0.6872], ["Ti", 0.349, 0.3901, 0.639], ["O", 0.1568, 0.3337, 0.9658], ["P", 0.1181, 0.4258, 0.9442], ["O", 0.9598, 0.9818, 0.9649], ["O", 0.1692, 0.8413, 0.7673], ["O", 0.1459, 0.8412, 0.6117], ["O", 0.8136, 0.4922, 0.6521], ["O", 0.3587, 0.6967, 0.9686], ["O", 0.6431, 0.2202, 0.6503], ["O", 0.0701, 0.9314, 0.7296], ["O", 0.5398, 0.3854, 0.649], ["O", 0.8025, 0.9131, 0.9199], ["O", 0.6158, 0.8175, 0.8673], ["Ti", 0.5785, 0.4655, 0.7167], ["O", 0.2093, 0.1955, 0.6518], ["O", 0.1544, 0.2816, 0.7115], ["O", 0.3931, 0.5613, 0.7666], ["O", 0.3216, 0.1532, 0.6093], ["O", 0.0487, 0.4899, 0.9664], ["O", 0.1937, 0.7974, 0.7079], ["O", 0.4989, 0.9651, 0.9663], ["P", 0.8203, 0.2419, 0.9335], ["O", 0.343, 0.1941, 0.9664], ["O", 0.8648, 0.6731, 0.9643], ["O", 0.9685, 0.7577, 0.8104], ["O", 0.7645, 0.0872, 0.7798], ["O", 0.9281, 0.3184, 0.7532], ["P", 0.9584, 0.9794, 0.9303], ["O", 0.5511, 0.6342, 0.7236], ["O", 0.3039, 0.6407, 0.8568], ["O", 0.6665, 0.1591, 0.7387], ["Ti", 0.4916, 0.0173, 0.6523], ["O", 0.7084, 0.8693, 0.6107], ["O", 0.3249, 0.0134, 0.6598], ["O", 0.7407, 0.1181, 0.9131], ["O", 0.7957, 0.8539, 0.8061], ["O", 0.2464, 0.4806, 0.813], ["P", 0.0029, 0.7337, 0.9435], ["O", 0.5681, 0.0577, 0.6918], ["O", 0.2993, 0.8562, 0.8265], ["O", 0.283, 0.1134, 0.7618], ["O", 0.4793, 0.5015, 0.6105], ["O", 0.365, 0.7155, 0.7298], ["O", 0.0997, 0.5084, 0.7175], ["O", 0.2775, 0.1376, 0.7024], ["O", 0.499, 0.0061, 0.6129], ["P", 0.9033, 0.823, 0.7914], ["O", 0.4914, 0.468, 0.9666], ["O", 0.1371, 0.8207, 0.9652], ["O", 0.8439, 0.0108, 0.6549], ["O", 0.4264, 0.8135, 0.6559], ["P", 0.3034, 0.671, 0.6439], ["O", 0.238, 0.5275, 0.9272], ["O", 0.8429, 0.1418, 0.6103], ["P", 0.4823, 0.3271, 0.9517], ["P", 0.3005, 0.2878, 0.7088], ["O", 0.5867, 0.8239, 0.7593], ["O", 0.8144, 0.1669, 0.9645], ["P", 0.6662, 0.3676, 0.6411], ["O", 0.4667, 0.7228, 0.8083], ["O", 0.984, 0.007, 0.6105], ["O", 0.1973, 0.347, 0.6116], ["O", 0.0849, 0.3763, 0.8566], ["O", 0.8584, 0.6754, 0.6106], ["O", 0.8669, 0.1002, 0.7294], ["O", 0.4959, 0.8109, 0.9243], ["P", 0.6654, 0.2019, 0.706], ["Ti", 0.9977, 0.3145, 0.7162], ["O", 0.8263, 0.2803, 0.6969], ["Ti", 0.1686, 0.6785, 0.7358], ["Ti", 0.645, 0.9258, 0.8973], ["O", 0.0856, 0.5803, 0.8277], ["O", 0.6742, 0.4703, 0.7527]]}, "structure_after_r2scan": {"lattice_angstrom": [[9.228, 5.328, 0.0], [-9.228, 5.328, 0.0], [0.0, 0.0, 47.541]], "sites_fractional": [["Si", 0.0005, 0.5019, 0.5753], ["Si", 0.1664, 0.8362, 0.578], ["Si", 0.0002, 0.0012, 0.5747], ["Si", 0.173, 0.3347, 0.5771], ["Si", 0.3328, 0.6662, 0.5766], ["Si", 0.3339, 0.1649, 0.5761], ["Si", 0.4985, 0.4999, 0.5761], ["Si", 0.6725, 0.8364, 0.5759], ["Si", 0.5024, 0.0008, 0.5784], ["Si", 0.6692, 0.3374, 0.5751], ["Si", 0.8391, 0.6682, 0.5768], ["Si", 0.8361, 0.165, 0.5756], ["C", 0.1683, 0.6699, 0.5636], ["C", 0.3357, 0.9988, 0.564], ["C", 0.1678, 0.1667, 0.563], ["C", 0.3338, 0.5021, 0.5627], ["C", 0.5024, 0.8337, 0.5646], ["C", 0.5001, 0.3331, 0.563], ["C", 0.6695, 0.6672, 0.5645], ["C", 0.835, 0.0008, 0.5614], ["C", 0.6689, 0.1677, 0.5642], ["C", 0.8351, 0.5017, 0.5621], ["C", 0.0019, 0.8359, 0.563], ["C", 0.003, 0.334, 0.5644], ["Si", 0.1671, 0.6677, 0.5238], ["Si", 0.3336, 0.9992, 0.5241], ["Si", 0.1668, 0.1666, 0.5234], ["Si", 0.333, 0.5003, 0.5235], ["Si", 0.5002, 0.8333, 0.5241], ["Si", 0.4996, 0.333, 0.5235], ["Si", 0.6673, 0.6667, 0.524], ["Si", 0.8336, 1.0, 0.5227], ["Si", 0.6667, 0.1664, 0.5239], ["Si", 0.8337, 0.5007, 0.5231], ["Si", 0.0005, 0.8337, 0.5235], ["Si", 0.0008, 0.3334, 0.5239], ["C", 0.1667, 0.5, 0.5103], ["C", 0.3333, 0.8333, 0.5103], ["C", 0.1667, 1.0, 0.5103], ["C", 0.3333, 0.3333, 0.5103], ["C", 0.5, 0.6667, 0.5103], ["C", 0.5, 0.1667, 0.5103], ["C", 0.6667, 0.5, 0.5103], ["C", 0.8333, 0.8333, 0.5103], ["C", 0.6667, 1.0, 0.5103], ["C", 0.8333, 0.3333, 0.5103], ["C", 0.0, 0.6667, 0.5103], ["C", 0.0, 0.1667, 0.5103], ["Si", 0.1667, 0.5, 0.4705], ["Si", 0.3333, 0.8333, 0.4705], ["Si", 0.1667, 1.0, 0.4705], ["Si", 0.3333, 0.3333, 0.4705], ["Si", 0.5, 0.6667, 0.4705], ["Si", 0.5, 0.1667, 0.4705], ["Si", 0.6667, 0.5, 0.4705], ["Si", 0.8333, 0.8333, 0.4705], ["Si", 0.6667, 1.0, 0.4705], ["Si", 0.8333, 0.3333, 0.4705], ["Si", 0.0, 0.6667, 0.4705], ["Si", 0.0, 0.1667, 0.4705], ["C", 0.1667, 0.6667, 0.4572], ["C", 0.3333, 0.0, 0.4572], ["C", 0.1667, 0.1667, 0.4572], ["C", 0.3333, 0.5, 0.4572], ["C", 0.5, 0.8333, 0.4572], ["C", 0.5, 0.3333, 0.4572], ["C", 0.6667, 0.6667, 0.4572], ["C", 0.8333, 0.0, 0.4572], ["C", 0.6667, 0.1667, 0.4572], ["C", 0.8333, 0.5, 0.4572], ["C", 0.0, 0.8333, 0.4572], ["C", 0.0, 0.3333, 0.4572], ["Si", 0.1667, 0.6667, 0.4175], ["Si", 0.3333, 0.0, 0.4175], ["Si", 0.1667, 0.1667, 0.4175], ["Si", 0.3333, 0.5, 0.4175], ["Si", 0.5, 0.8333, 0.4175], ["Si", 0.5, 0.3333, 0.4175], ["Si", 0.6667, 0.6667, 0.4175], ["Si", 0.8333, 0.0, 0.4175], ["Si", 0.6667, 0.1667, 0.4175], ["Si", 0.8333, 0.5, 0.4175], ["Si", 0.0, 0.8333, 0.4175], ["Si", 0.0, 0.3333, 0.4175], ["C", 1.0, 0.5, 0.4044], ["C", 0.1667, 0.8333, 0.4044], ["C", 0.0, 0.0, 0.4044], ["C", 0.1667, 0.3333, 0.4044], ["C", 0.3333, 0.6667, 0.4044], ["C", 0.3333, 0.1667, 0.4044], ["C", 0.5, 0.5, 0.4044], ["C", 0.6667, 0.8333, 0.4044], ["C", 0.5, 1.0, 0.4044], ["C", 0.6667, 0.3333, 0.4044], ["C", 0.8333, 0.6667, 0.4044], ["C", 0.8333, 0.1667, 0.4044], ["Si", 1.0, 0.5, 0.3646], ["Si", 0.1667, 0.8333, 0.3646], ["Si", 0.0, 0.0, 0.3646], ["Si", 0.1667, 0.3333, 0.3646], ["Si", 0.3333, 0.6667, 0.3646], ["Si", 0.3333, 0.1667, 0.3646], ["Si", 0.5, 0.5, 0.3646], ["Si", 0.6667, 0.8333, 0.3646], ["Si", 0.5, 1.0, 0.3646], ["Si", 0.6667, 0.3333, 0.3646], ["Si", 0.8333, 0.6667, 0.3646], ["Si", 0.8333, 0.1667, 0.3646], ["C", 0.1667, 0.6667, 0.3513], ["C", 0.3333, 0.0, 0.3513], ["C", 0.1667, 0.1667, 0.3513], ["C", 0.3333, 0.5, 0.3513], ["C", 0.5, 0.8333, 0.3513], ["C", 0.5, 0.3333, 0.3513], ["C", 0.6667, 0.6667, 0.3513], ["C", 0.8333, 0.0, 0.3513], ["C", 0.6667, 0.1667, 0.3513], ["C", 0.8333, 0.5, 0.3513], ["C", 0.0, 0.8333, 0.3513], ["C", 0.0, 0.3333, 0.3513], ["H", 0.1667, 0.6667, 0.3288], ["H", 0.3333, 0.0, 0.3288], ["H", 0.1667, 0.1667, 0.3288], ["H", 0.3333, 0.5, 0.3288], ["H", 0.5, 0.8333, 0.3288], ["H", 0.5, 0.3333, 0.3288], ["H", 0.6667, 0.6667, 0.3288], ["H", 0.8333, 0.0, 0.3288], ["H", 0.6667, 0.1667, 0.3288], ["H", 0.8333, 0.5, 0.3288], ["H", 0.0, 0.8333, 0.3288], ["H", 0.0, 0.3333, 0.3288], ["Si", 0.0076, 0.4952, 0.9991], ["Si", 0.1609, 0.8313, 0.9996], ["Si", 0.993, 0.9974, 0.9988], ["Si", 0.1635, 0.3309, 0.0001], ["Si", 0.3346, 0.6695, 0.0026], ["Si", 0.3319, 0.1687, 0.0005], ["Si", 0.4979, 0.4947, 0.0005], ["Si", 0.6636, 0.8316, 0.002], ["Si", 0.499, 0.9964, 0.001], ["Si", 0.6565, 0.3295, 0.0006], ["Si", 0.8394, 0.6663, 0.9984], ["Si", 0.8293, 0.1678, 0.9987], ["C", 0.1656, 0.6673, 0.0133], ["C", 0.3311, 0.9985, 0.0117], ["C", 0.1624, 0.1633, 0.0123], ["C", 0.3322, 0.4994, 0.0129], ["C", 0.4999, 0.8333, 0.0158], ["C", 0.4958, 0.3321, 0.0156], ["C", 0.6686, 0.6643, 0.0116], ["C", 0.8299, 0.0008, 0.0127], ["C", 0.6634, 0.1657, 0.0128], ["C", 0.8344, 0.4959, 0.0107], ["C", 0.9978, 0.8338, 0.0132], ["C", 0.9973, 0.3285, 0.0136], ["Si", 0.166, 0.6667, 0.053], ["Si", 0.3328, 0.9997, 0.0525], ["Si", 0.1655, 0.1658, 0.0525], ["Si", 0.3331, 0.4995, 0.0529], ["Si", 0.5001, 0.8337, 0.0542], ["Si", 0.499, 0.3331, 0.0539], ["Si", 0.6676, 0.666, 0.0525], ["Si", 0.833, 0.0008, 0.0527], ["Si", 0.6662, 0.1664, 0.0528], ["Si", 0.8338, 0.4991, 0.052], ["Si", 0.9994, 0.8335, 0.0527], ["Si", 0.999, 0.3321, 0.0529], ["C", 0.1667, 0.5, 0.0661], ["C", 0.3333, 0.8333, 0.0661], ["C", 0.1667, 1.0, 0.0661], ["C", 0.3333, 0.3333, 0.0661], ["C", 0.5, 0.6667, 0.0661], ["C", 0.5, 0.1667, 0.0661], ["C", 0.6667, 0.5, 0.0661], ["C", 0.8333, 0.8333, 0.0661], ["C", 0.6667, 1.0, 0.0661], ["C", 0.8333, 0.3333, 0.0661], ["C", 0.0, 0.6667, 0.0661], ["C", 0.0, 0.1667, 0.0661], ["Si", 0.1667, 0.5, 0.1059], ["Si", 0.3333, 0.8333, 0.1059], ["Si", 0.1667, 1.0, 0.1059], ["Si", 0.3333, 0.3333, 0.1059], ["Si", 0.5, 0.6667, 0.1059], ["Si", 0.5, 0.1667, 0.1059], ["Si", 0.6667, 0.5, 0.1059], ["Si", 0.8333, 0.8333, 0.1059], ["Si", 0.6667, 1.0, 0.1059], ["Si", 0.8333, 0.3333, 0.1059], ["Si", 0.0, 0.6667, 0.1059], ["Si", 0.0, 0.1667, 0.1059], ["C", 0.1667, 0.6667, 0.1192], ["C", 0.3333, 0.0, 0.1192], ["C", 0.1667, 0.1667, 0.1192], ["C", 0.3333, 0.5, 0.1192], ["C", 0.5, 0.8333, 0.1192], ["C", 0.5, 0.3333, 0.1192], ["C", 0.6667, 0.6667, 0.1192], ["C", 0.8333, 0.0, 0.1192], ["C", 0.6667, 0.1667, 0.1192], ["C", 0.8333, 0.5, 0.1192], ["C", 0.0, 0.8333, 0.1192], ["C", 0.0, 0.3333, 0.1192], ["Si", 0.1667, 0.6667, 0.1589], ["Si", 0.3333, 0.0, 0.1589], ["Si", 0.1667, 0.1667, 0.1589], ["Si", 0.3333, 0.5, 0.1589], ["Si", 0.5, 0.8333, 0.1589], ["Si", 0.5, 0.3333, 0.1589], ["Si", 0.6667, 0.6667, 0.1589], ["Si", 0.8333, 0.0, 0.1589], ["Si", 0.6667, 0.1667, 0.1589], ["Si", 0.8333, 0.5, 0.1589], ["Si", 0.0, 0.8333, 0.1589], ["Si", 0.0, 0.3333, 0.1589], ["C", 1.0, 0.5, 0.172], ["C", 0.1667, 0.8333, 0.172], ["C", 0.0, 0.0, 0.172], ["C", 0.1667, 0.3333, 0.172], ["C", 0.3333, 0.6667, 0.172], ["C", 0.3333, 0.1667, 0.172], ["C", 0.5, 0.5, 0.172], ["C", 0.6667, 0.8333, 0.172], ["C", 0.5, 1.0, 0.172], ["C", 0.6667, 0.3333, 0.172], ["C", 0.8333, 0.6667, 0.172], ["C", 0.8333, 0.1667, 0.172], ["Si", 1.0, 0.5, 0.2118], ["Si", 0.1667, 0.8333, 0.2118], ["Si", 0.0, 0.0, 0.2118], ["Si", 0.1667, 0.3333, 0.2118], ["Si", 0.3333, 0.6667, 0.2118], ["Si", 0.3333, 0.1667, 0.2118], ["Si", 0.5, 0.5, 0.2118], ["Si", 0.6667, 0.8333, 0.2118], ["Si", 0.5, 1.0, 0.2118], ["Si", 0.6667, 0.3333, 0.2118], ["Si", 0.8333, 0.6667, 0.2118], ["Si", 0.8333, 0.1667, 0.2118], ["C", 0.1667, 0.6667, 0.2251], ["C", 0.3333, 0.0, 0.2251], ["C", 0.1667, 0.1667, 0.2251], ["C", 0.3333, 0.5, 0.2251], ["C", 0.5, 0.8333, 0.2251], ["C", 0.5, 0.3333, 0.2251], ["C", 0.6667, 0.6667, 0.2251], ["C", 0.8333, 0.0, 0.2251], ["C", 0.6667, 0.1667, 0.2251], ["C", 0.8333, 0.5, 0.2251], ["C", 0.0, 0.8333, 0.2251], ["C", 0.0, 0.3333, 0.2251], ["H", 0.1667, 0.6667, 0.2476], ["H", 0.3333, 0.0, 0.2476], ["H", 0.1667, 0.1667, 0.2476], ["H", 0.3333, 0.5, 0.2476], ["H", 0.5, 0.8333, 0.2476], ["H", 0.5, 0.3333, 0.2476], ["H", 0.6667, 0.6667, 0.2476], ["H", 0.8333, 0.0, 0.2476], ["H", 0.6667, 0.1667, 0.2476], ["H", 0.8333, 0.5, 0.2476], ["H", 0.0, 0.8333, 0.2476], ["H", 0.0, 0.3333, 0.2476], ["O", 0.6047, 0.3089, 0.9678], ["O", 0.486, 0.3265, 0.9214], ["O", 0.994, 0.3124, 0.9269], ["P", 0.3512, 0.5884, 0.7982], ["Ti", 0.6686, 0.8813, 0.8013], ["Ti", 0.2108, 0.0278, 0.6406], ["O", 0.2585, 0.6458, 0.7838], ["O", 0.1645, 0.6441, 0.6518], ["P", 0.4985, 0.8268, 0.9551], ["P", 0.5017, 0.6529, 0.7488], ["Ti", 0.9873, 0.637, 0.6335], ["O", 0.9991, 0.5789, 0.7588], ["O", 0.0009, 0.8561, 0.9258], ["O", 0.8241, 0.6574, 0.7768], ["O", 0.3237, 0.5256, 0.6535], ["O", 0.6629, 0.2845, 0.7081], ["O", 0.0264, 0.639, 0.9253], ["O", 0.3255, 0.6638, 0.6111], ["O", 0.512, 0.96, 0.88], ["Ti", 0.169, 0.9077, 0.7004], ["P", 0.8437, 0.1246, 0.7533], ["O", 0.9947, 0.9207, 0.7812], ["O", 0.0773, 0.8741, 0.667], ["P", 0.8486, 0.556, 0.7545], ["P", 0.1897, 0.5113, 0.8486], ["P", 0.8426, 0.0024, 0.6241], ["O", 0.6807, 0.3565, 0.6088], ["O", 0.6334, 0.8258, 0.9676], ["O", 0.4498, 0.3013, 0.7445], ["O", 0.7943, 0.3656, 0.9357], ["O", 0.0839, 0.1205, 0.9197], ["O", 0.6157, 0.9688, 0.8243], ["Ti", 0.4751, 0.8397, 0.8522], ["Ti", 0.1677, 0.7378, 0.8102], ["P", 0.1357, 0.9507, 0.7627], ["O", 0.9975, 0.514, 0.6096], ["O", 0.8207, 0.5926, 0.7248], ["O", 0.456, 0.364, 0.6978], ["Ti", 0.345, 0.3719, 0.636], ["O", 0.1587, 0.3323, 0.9658], ["P", 0.1248, 0.4275, 0.9443], ["O", 0.9659, 0.9849, 0.9651], ["O", 0.1832, 0.8443, 0.7737], ["O", 0.1522, 0.8389, 0.6126], ["O", 0.8134, 0.4877, 0.6522], ["O", 0.3614, 0.6993, 0.9682], ["O", 0.6522, 0.2162, 0.6508], ["O", 0.0653, 0.8934, 0.7329], ["O", 0.5366, 0.3728, 0.6486], ["O", 0.8125, 0.9237, 0.9205], ["O", 0.633, 0.825, 0.8688], ["Ti", 0.618, 0.4276, 0.7233], ["O", 0.2267, 0.1882, 0.6553], ["O", 0.2132, 0.2749, 0.7205], ["O", 0.4081, 0.5324, 0.7736], ["O", 0.3236, 0.1565, 0.6102], ["O", 0.0579, 0.4943, 0.9664], ["O", 0.2122, 0.7711, 0.7131], ["O", 0.5016, 0.9674, 0.9661], ["P", 0.8271, 0.2497, 0.9338], ["O", 0.3429, 0.1939, 0.9662], ["O", 0.8702, 0.6744, 0.964], ["O", 0.9944, 0.7522, 0.8185], ["O", 0.7995, 0.053, 0.7815], ["O", 0.9561, 0.2888, 0.7551], ["P", 0.968, 0.9858, 0.9308], ["O", 0.5749, 0.5895, 0.7323], ["O", 0.3224, 0.6432, 0.8612], ["O", 0.703, 0.1116, 0.7383], ["Ti", 0.5157, 0.0085, 0.652], ["O", 0.7075, 0.8653, 0.6104], ["O", 0.3536, 0.0101, 0.6599], ["O", 0.7457, 0.1283, 0.9131], ["O", 0.789, 0.8052, 0.8136], ["O", 0.2619, 0.4687, 0.8193], ["P", 0.0089, 0.7375, 0.9434], ["O", 0.6082, 0.0382, 0.6898], ["O", 0.317, 0.8489, 0.8287], ["O", 0.2396, 0.1045, 0.7651], ["O", 0.4805, 0.4931, 0.6097], ["O", 0.3881, 0.6747, 0.7337], ["O", 0.1219, 0.4811, 0.7199], ["O", 0.3009, 0.1001, 0.7087], ["O", 0.5078, 0.0007, 0.6127], ["P", 0.9014, 0.7819, 0.799], ["O", 0.4948, 0.4674, 0.9662], ["O", 0.1413, 0.8243, 0.9651], ["O", 0.8419, 0.004, 0.6546], ["O", 0.4358, 0.7988, 0.6554], ["P", 0.31, 0.6572, 0.644], ["O", 0.2465, 0.5261, 0.9273], ["O", 0.8421, 0.1377, 0.6102], ["P", 0.483, 0.3251, 0.9516], ["P", 0.3454, 0.2537, 0.719], ["O", 0.6069, 0.7917, 0.764], ["O", 0.8198, 0.1715, 0.9644], ["P", 0.6664, 0.3597, 0.6414], ["O", 0.4826, 0.7078, 0.8132], ["O", 0.9817, 0.0028, 0.6104], ["O", 0.1941, 0.3337, 0.611], ["O", 0.1062, 0.3785, 0.8642], ["O", 0.8658, 0.6711, 0.6107], ["O", 0.9207, 0.0761, 0.7329], ["O", 0.5012, 0.8164, 0.9243], ["P", 0.7102, 0.1718, 0.7066], ["Ti", 0.0411, 0.2856, 0.7195], ["O", 0.8719, 0.244, 0.6981], ["Ti", 0.1949, 0.6454, 0.7394], ["Ti", 0.6561, 0.9335, 0.8983], ["O", 0.1034, 0.5699, 0.8315], ["O", 0.7152, 0.4094, 0.7596]]}, "definitions": "The barrier for holes is the channel's valence edge less the insulator's, and that for electrons is the insulator's conduction edge less the channel's. By our own rule, the glass's valence edge passes over one filled level for every 20 anions, which in oxides usually puts it 0.2 to 0.7 eV under the highest, and with nitrogen can put it further. Its conduction edge passes over up to as many empty levels that are spread over fewer than ten atoms.", "notes_on_the_results": {"known_limit": "Against 12 measured cases on GaN and SiC, ten of this method's conduction edges were within about 0.8 eV, as often high as low. MgO's was about 3 eV too low, and that of an oxide of Al and Ti 1.5 eV too high. So a change in the barrier for electrons between insulators was no better than predicting none. "}, "run_times": ["r²SCAN and HSE06 on the channel's crystal (8 atoms): 8 s on 16 vCPUs (Intel Xeon).", "melt, quench and vibrations of the glass with PET-MAD, 6 runs (109 atoms): 1,399 to 1,584 s each on 4 vCPUs (AMD EPYC, Intel Xeon).", "r²SCAN relaxation of the glass in the DFT code, 6 runs (109 atoms): 301 to 1,093 s each on 16 vCPUs (AMD EPYC, Intel Xeon).", "levels of the glass in the DFT code, once with HSE06 and twice with dielectric-dependent PBE0, 6 runs (109 atoms): 375 to 1,435 s each on 16 vCPUs (AMD EPYC, Intel Xeon).", "melt and quench of the insulator on the channel with PET-MAD, 10 runs (279 atoms): 791 to 1,833 s each on 16 vCPUs (AMD EPYC, Intel Xeon).", "r²SCAN relaxation of the stack in the DFT code, 10 runs (375 atoms): 263 to 806 s each on 16 vCPUs (AMD EPYC, Intel Xeon)."]}